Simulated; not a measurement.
{"property": "hyperfine couplings of a paramagnetic defect, as ESR and ENDOR would see them", "host": "zinc-blende GaP", "formula": "GaP", "defect": "As on a site of Ga", "symbol": "As_Ga", "charge": -1, "spin_S": "1/2", "method": "Every coupling is calculated by DFT, and not measured, in the plane-wave PAW program VASP 6.6.1 (a patched build), with the tensors as in Szász, Hornos, Marsman and Gali (Phys. Rev. B 88, 075202). Each is under its method's name: the screened hybrid HSE06; DD-PBE0, an unscreened hybrid with a share of 1/ε∞ = 0.107 of exact exchange (with ε∞ from r²SCAN in our DFT code); the meta-GGA r²SCAN; or the GGA PBEsol. With less exact exchange a trapped carrier tends to spread further. The cell has 216 sites, on r²SCAN's lattice from our DFT code, with one mean-value k-point, a cutoff of 280 eV and the PAW files As_GW, Ga_GW and P_GW. The starting structure and the spin came from an earlier search over sites, shapes and spins, in r²SCAN and HSE06 in our DFT code. HSE06 relaxed it at that spin, aiming at forces under 0.05 eV/Å. Each method was then made self-consistent at that one structure and spin, from HSE06's orbitals. To show the one k-point's error, which is probably smaller in the hybrids, PBEsol was also run on a 2×2×2 Monkhorst–Pack mesh. It leaves out the frozen core's polarisation at As, Ga and P. No quadrupole coupling is given for Ga, as the field gradient there depends too much on the PAW file or on spin–orbit coupling. The calculation is scalar-relativistic, with no spin–orbit coupling, and so has no g shift and no orbital term. It has no vibrations either. Nuclear spins, moments and abundances are from EasySpin's table, after Stone (IAEA INDC(NDS)-0658 and 0650).", "lab_check": "For nuclei other than transition-metal guests' own, the method passed its check against 73 measured couplings of 45 centres: HSE06's median error in a coupling's size was 7%, with 65 within 30%. DD-PBE0's was 7%, r²SCAN's 10% and PBEsol's 19%. HSE06's median error in 16 measured quadrupole couplings' sizes was 8%, and 58 of 71 centres had the point group of their source's model. Signs weren't checked, and many of the measured values were read from abstracts or from others' tables. Another 8 measured centres have no finished calculation.", "known_error": "In tests in HSE06 on a few centres, the largest coupling of the atom with the most spin changed by up to 7% in a cell twice as large (5 centres, in SiC, AlN, Si₃N₄ and HfO₂), by up to 3% with a higher cutoff and finer grids (9 centres), and by under 1% when relaxed further (10). In the first two of those tests, weaker couplings changed by up to 11% and 6%. All of those were at the Γ point. For five more centres in smaller cells of InGaZnO₄, In₂O₃ and ZnO, three of them at a mean-value point, the higher cutoff and finer grids changed none by over 4%. In narrower gaps the spin reaches further, and the errors are larger: for Se⁺ in Si, in PBEsol, 512 sites on a mesh changed the nearest Si's coupling by about 20%, and a weaker one by over a factor of two. Each PAW file was tested on a few small radicals or free ions, against all-electron X2C in PySCF in the same functional, with the coupling's operator by our own code. Each isotope below has VASP's error in a for the worst test with s-like spin, and for the worst with pure p or d spin, whose a comes from polarisation alone, where there was such a test. Those errors are percentages of the all-electron HSE06 value, and a positive one lies on the side away from zero. With p or d spin, much of r²SCAN's and PBEsol's difference from HSE06 in a is this error in the core's treatment, so b and the atoms' spins compare the functionals more fairly. The field gradients weren't tested in that way. Quadrupole couplings of B, Zn, Ga, Ge and In may be somewhat off. Searching 47 defects again, with three times the random moves, found a state that was over 0.1 eV lower at 5 of their 154 stable charges (3%), all in oxides.", "definitions": "Couplings are for H = S·A·I, with the state's whole spin S, and include the sign of the isotope's magnetic moment. The isotropic part a is the contact term. The axial part b is half of the dipolar principal value of largest size, so an axial tensor has a + 2b along its axis and a − b across it. At g = 2, 28.0 MHz splits a line by 1 mT. Vzz is the electric field gradient's principal value of largest size, and η is |Vxx − Vyy|/|Vzz|. In the methods other than HSE06, b and Vzz are from the principal values whose axes lie nearest to HSE06's. An atom's spin is the net spin, in electrons, of all the space that is nearer to it than to any other atom, so a vacancy's is shared among its neighbours. The parts by angular momentum are those within its PAW sphere, which misses much of a diffuse orbital and can take in some of a neighbour's. Places are in Å from the defect's middle. They and the axes are in the Cartesian frame of the primitive cell below. A small v is a vacancy.", "notes": ["In DD-PBE0 and PBEsol the spin has clearly less symmetry than the point group given, so the values there are means over unlike nuclei or directions.", "Another structure, with the spin shared otherwise, is about as low in HSE06."], "structure_in_HSE06": {"in_words": "One As lies 0.98 Å from a 4-fold site of Ga, with 3 P at 2.40 to 2.42 Å.", "atoms_as_element_x_y_z_spin": ["As 0.00 0.00 0.00 0.31", "P -0.88 0.88 -2.05 0.13", "P -0.91 -2.06 0.87 0.13", "P 2.06 0.91 0.87 0.13", "Ga 0.58 2.19 2.17 0.01", "Ga -2.19 -0.58 2.17 0.01", "Ga -2.19 2.18 -0.59 0.01", "P 1.82 -1.82 -1.84 0.03"]}, "spin_on_all_atoms_by_element": {"HSE06": {"As": 0.31, "Ga": 0.13, "P": 0.56}, "DD-PBE0": {"As": 0.29, "Ga": 0.15, "P": 0.56}, "r²SCAN": {"As": 0.3, "Ga": 0.13, "P": 0.57}, "PBEsol": {"As": 0.26, "Ga": 0.19, "P": 0.55}, "PBEsol on the mesh": {"As": 0.27, "Ga": 0.18, "P": 0.54}}, "isotopes": {"⁷⁵As": {"I": "3/2", "γ/2π_MHz/T": 7.315, "Q_barn": 0.314, "natural_abundance_percent": 100.0, "tests_on_radicals": {"with s-like spin": {"all_electron_a_in_HSE06_MHz": 1127, "VASP's_error_percent": {"HSE06": 2, "r²SCAN": -3, "PBEsol": 3}}, "with pure p spin": {"all_electron_a_in_HSE06_MHz": -25.0, "VASP's_error_percent": {"HSE06": 43, "r²SCAN": 218, "PBEsol": -30}}, "VASP's_error_in_b_in_HSE06_percent": 1}}, "³¹P": {"I": "1/2", "γ/2π_MHz/T": 17.251, "natural_abundance_percent": 100.0, "tests_on_radicals": {"with s-like spin": {"all_electron_a_in_HSE06_MHz": 1159, "VASP's_error_percent": {"HSE06": 2, "r²SCAN": -4, "PBEsol": 3}}, "with pure p spin": {"all_electron_a_in_HSE06_MHz": 131, "VASP's_error_percent": {"HSE06": 14, "r²SCAN": -21, "PBEsol": 31}}, "VASP's_error_in_b_in_HSE06_percent": -1}}, "⁶⁹Ga": {"I": "3/2", "γ/2π_MHz/T": 10.248, "Q_barn": 0.171, "natural_abundance_percent": 60.108, "tests_on_radicals": {"with s-like spin": {"all_electron_a_in_HSE06_MHz": 1783, "VASP's_error_percent": {"HSE06": 1, "r²SCAN": -4, "PBEsol": 1}}, "with pure p spin": {"all_electron_a_in_HSE06_MHz": -310, "VASP's_error_percent": {"HSE06": 6, "r²SCAN": 39, "PBEsol": 2}}, "VASP's_error_in_b_in_HSE06_percent": 3}}}, "about_the_shells": "No symmetry was imposed on the runs. The approximate point group has those of the crystal's operations that keep the nearby atoms within 0.07 Å (0.2 Å in a flexible network, if its bonds match), and the main spins and their couplings within 15%, in HSE06 or on a mesh if one was run. Spins and tensors are averaged over it, since the supercell and its k-point often have less symmetry than the defect. Where they split like nuclei by more than that, the group found is too low. A shell is the nuclei of one element that lie about as far from the defect's middle and whose principal values match within about 5% of the largest, by symmetry or by chance. Its values are their mean, and its place, neighbours and axis are those of one of them. Only the defect's own atoms, those with the most spin and the most strongly coupled are given, and none that lies nearly as close to the defect's image in the next cell. The values are for one frozen structure, whose spin can be gathered on fewer atoms than ESR finds. A real centre that hops or tunnels between like distortions shows their average, and one on another of the host's sites may differ.", "approximate_point_group": "C3v", "shells": [{"nucleus": "⁷⁵As", "count": 1, "role": "the defect's own and the one with the most spin in HSE06", "place_Å": "0.00 0.00 0.00", "neighbours": "3 P at 2.40 to 2.42 Å", "spin_on_each_atom": {"HSE06": 0.306, "DD-PBE0": 0.295, "r²SCAN": 0.3, "PBEsol": 0.263, "PBEsol on the mesh": 0.274}, "spin_in_its_sphere_in_HSE06": {"s": 0.069, "p": 0.135, "d": 0.002}, "isotropic_a_MHz": {"HSE06": 1618, "DD-PBE0": 1429, "r²SCAN": 1473, "PBEsol": 1249, "PBEsol on the mesh": 1222}, "axial_b_MHz": {"HSE06": 114, "DD-PBE0": 105, "r²SCAN": 113, "PBEsol": 88.5, "PBEsol on the mesh": 93.0}, "principal_values_in_HSE06_MHz": [1846, 1504, 1504], "axis_of_b_in_HSE06": "-0.58 0.58 0.58", "quadrupole_coupling_eQVzz/h_MHz": {"HSE06": -218, "DD-PBE0": -197, "r²SCAN": -205, "PBEsol": -168, "PBEsol on the mesh": -168}, "η_in_HSE06": 0.0}, {"nucleus": "³¹P", "count": 3, "place_Å": "2.06 0.91 0.87", "from_the_nearest_atom_with_the_most_spin_Å": 2.42, "neighbours": "3 Ga at 2.33 to 2.35 Å and 1 As at 2.42 Å", "spin_on_each_atom": {"HSE06": 0.129, "DD-PBE0": 0.12, "r²SCAN": 0.126, "PBEsol": 0.107, "PBEsol on the mesh": 0.105}, "spin_in_its_sphere_in_HSE06": {"s": 0.006, "p": 0.063, "d": 0.002}, "isotropic_a_MHz": {"HSE06": 110, "DD-PBE0": 84.8, "r²SCAN": 112, "PBEsol": 69.6, "PBEsol on the mesh": 66.3}, "axial_b_MHz": {"HSE06": 41.7, "DD-PBE0": 38.6, "r²SCAN": 40.0, "PBEsol": 34.1, "PBEsol on the mesh": 33.0}, "principal_values_in_HSE06_MHz": [193, 68.8, 67.9], "axis_of_b_in_HSE06": "0.50 0.61 0.61"}, {"nucleus": "³¹P", "count": 1, "place_Å": "1.82 -1.82 -1.84", "from_the_nearest_atom_with_the_most_spin_Å": 3.17, "neighbours": "3 Ga at 2.32 Å", "spin_on_each_atom": {"HSE06": 0.034, "DD-PBE0": 0.035, "r²SCAN": 0.036, "PBEsol": 0.035, "PBEsol on the mesh": 0.039}, "spin_in_its_sphere_in_HSE06": {"s": 0.005, "p": 0.01, "d": 0.002}, "isotropic_a_MHz": {"HSE06": 110, "DD-PBE0": 109, "r²SCAN": 125, "PBEsol": 93.9, "PBEsol on the mesh": 99.6}, "axial_b_MHz": {"HSE06": 5.93, "DD-PBE0": 6.38, "r²SCAN": 6.37, "PBEsol": 6.56, "PBEsol on the mesh": 8.15}, "principal_values_in_HSE06_MHz": [122, 104, 104], "axis_of_b_in_HSE06": "-0.58 0.58 0.58"}, {"nucleus": "³¹P", "count": 3, "place_Å": "-3.56 3.56 -1.94", "from_the_nearest_atom_with_the_most_spin_Å": 5.39, "neighbours": "4 Ga at 2.35 to 2.36 Å", "spin_on_each_atom": {"HSE06": 0.012, "DD-PBE0": 0.012, "r²SCAN": 0.012, "PBEsol": 0.013, "PBEsol on the mesh": 0.013}, "spin_in_its_sphere_in_HSE06": {"s": 0.002, "p": 0.004}, "isotropic_a_MHz": {"HSE06": 49.5, "DD-PBE0": 52.8, "r²SCAN": 52.2, "PBEsol": 57.1, "PBEsol on the mesh": 55.8}, "axial_b_MHz": {"HSE06": 3.16, "DD-PBE0": 3.1, "r²SCAN": 2.98, "PBEsol": 2.76, "PBEsol on the mesh": 2.98}, "principal_values_in_HSE06_MHz": [55.8, 47.0, 45.7], "axis_of_b_in_HSE06": "0.57 -0.57 0.60"}, {"nucleus": "⁶⁹Ga", "count": 3, "place_Å": "-4.91 4.91 -0.58", "from_the_nearest_atom_with_the_most_spin_Å": 6.97, "neighbours": "4 P at 2.35 to 2.36 Å", "spin_on_each_atom": {"HSE06": 0.005, "DD-PBE0": 0.006, "r²SCAN": 0.005, "PBEsol": 0.007, "PBEsol on the mesh": 0.006}, "spin_in_its_sphere_in_HSE06": {"s": 0.002, "p": 0.003}, "isotropic_a_MHz": {"HSE06": 27.3, "DD-PBE0": 31.6, "r²SCAN": 30.7, "PBEsol": 39.2, "PBEsol on the mesh": 34.9}, "axial_b_MHz": {"HSE06": 1.11, "DD-PBE0": 1.16, "r²SCAN": 1.18, "PBEsol": 1.22, "PBEsol on the mesh": 1.26}, "principal_values_in_HSE06_MHz": [29.5, 26.2, 26.2], "axis_of_b_in_HSE06": "-0.49 0.49 0.73"}, {"nucleus": "⁶⁹Ga", "count": 3, "place_Å": "-2.19 -0.58 2.17", "from_the_nearest_atom_with_the_most_spin_Å": 3.14, "neighbours": "4 P at 2.35 to 2.37 Å", "spin_on_each_atom": {"HSE06": 0.009, "DD-PBE0": 0.011, "r²SCAN": 0.008, "PBEsol": 0.012, "PBEsol on the mesh": 0.012}, "spin_in_its_sphere_in_HSE06": {"s": -0.002, "p": -0.005, "d": 0.008}, "isotropic_a_MHz": {"HSE06": -24.8, "DD-PBE0": -19.0, "r²SCAN": -24.1, "PBEsol": -13.1, "PBEsol on the mesh": -13.0}, "axial_b_MHz": {"HSE06": -1.77, "DD-PBE0": -1.45, "r²SCAN": -1.93, "PBEsol": -1.01, "PBEsol on the mesh": -1.0}, "principal_values_in_HSE06_MHz": [-28.3, -24.5, -21.5]}, {"nucleus": "³¹P", "count": 3, "place_Å": "-0.80 0.80 3.50", "from_the_nearest_atom_with_the_most_spin_Å": 3.68, "neighbours": "4 Ga at 2.36 to 2.37 Å", "spin_on_each_atom": {"HSE06": 0.005, "DD-PBE0": 0.006, "r²SCAN": 0.006, "PBEsol": 0.007, "PBEsol on the mesh": 0.007}, "spin_in_its_sphere_in_HSE06": {"s": 0.001, "p": 0.001}, "isotropic_a_MHz": {"HSE06": 24.7, "DD-PBE0": 27.3, "r²SCAN": 26.8, "PBEsol": 28.9, "PBEsol on the mesh": 31.3}, "axial_b_MHz": {"HSE06": 1.61, "DD-PBE0": 1.59, "r²SCAN": 1.66, "PBEsol": 1.53, "PBEsol on the mesh": 1.6}, "principal_values_in_HSE06_MHz": [27.9, 23.5, 22.7], "axis_of_b_in_HSE06": "0.16 -0.16 0.97"}, {"nucleus": "³¹P", "count": 6, "place_Å": "-3.54 0.80 -4.67", "from_the_nearest_atom_with_the_most_spin_Å": 5.91, "neighbours": "4 Ga at 2.36 Å", "spin_on_each_atom": {"HSE06": 0.006, "DD-PBE0": 0.006, "r²SCAN": 0.006, "PBEsol": 0.006, "PBEsol on the mesh": 0.006}, "spin_in_its_sphere_in_HSE06": {"s": 0.001, "p": 0.002}, "isotropic_a_MHz": {"HSE06": 21.8, "DD-PBE0": 21.3, "r²SCAN": 21.8, "PBEsol": 21.9, "PBEsol on the mesh": 22.9}, "axial_b_MHz": {"HSE06": 1.41, "DD-PBE0": 1.33, "r²SCAN": 1.29, "PBEsol": 1.25, "PBEsol on the mesh": 1.14}, "principal_values_in_HSE06_MHz": [24.6, 20.8, 20.0], "axis_of_b_in_HSE06": "0.57 -0.55 0.62"}], "agreement_between_methods": {"about": "Each is against HSE06. The overlap is 1 − Σ|s − s′|/Σ(|s| + |s′|) over all atoms, and is 1 where their spins are the same. The counts and the mean are over the shells above that have a principal value of 5 MHz or more in HSE06, and the mean is of the changes' sizes, in the principal value whose axis lies nearest to that of HSE06's largest.", "DD-PBE0": {"overlap_of_the_atoms'_spins": 0.96, "shells_with_the_same_sign_of_a": "8 of 8", "same_strongest_shell": true, "mean_change_in_the_largest_principal_value_percent": 10}, "r²SCAN": {"overlap_of_the_atoms'_spins": 0.97, "shells_with_the_same_sign_of_a": "8 of 8", "same_strongest_shell": true, "mean_change_in_the_largest_principal_value_percent": 6}, "PBEsol": {"overlap_of_the_atoms'_spins": 0.89, "shells_with_the_same_sign_of_a": "8 of 8", "same_strongest_shell": true, "mean_change_in_the_largest_principal_value_percent": 22}}, "host_crystal": {"space_group": "F-43m", "primitive_cell_Å": ["2.7260 -2.7260 0.0000", "-2.7260 0.0000 -2.7260", "2.7260 2.7260 0.0000"], "supercell_matrix": [[-3, -6, -3], [-3, 0, 3], [-3, 0, -3]], "nearest_image_Å": 16.4}, "run_times": ["a rough start in PBEsol or PBEsol+U, an HSE06 relaxation, and the couplings in HSE06 and then in the three other methods, and in PBEsol on a mesh, in VASP (216 atoms): 4,851 s on 32 vCPUs (AMD EPYC)."]}